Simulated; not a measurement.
{"formula": "InS", "space_group": "R3m", "property": "Seebeck coefficient against doping and temperature", "of": {"carriers": "electrons"}, "method": {"name": "Boltzmann equation at a constant relaxation time, on r²SCAN's bands with spin–orbit coupling and without rVV10", "program": "The DFT code and BoltzTraP2 26.3.1", "known_error": "In our only tests with gaps over 1 eV in r²SCAN, on three oxides and TiCoSb, whose gaps reach 2.2 eV, it fell short of all 14 measured coefficients, typically by a third. Our checks add no k-points between the lines that a note describes, so a value can occasionally be off by several times what they show, above all where many bands cross near an edge, as in a supercell."}, "notes": ["Each mass is that of one parabolic band with as many electrons and the same conductivity or Seebeck coefficient.", "The values without an axis are for grains of all orientations side by side.", "While one sign of carrier conducts, the coefficient depends on how the relaxation time changes with energy, and not on its length. The second set of values has scattering in proportion to the density of states, which in doped crystals missed measurements by more, nearly always falling short, and sometimes had the wrong sign.", "Doping only moves the Fermi level in the static crystal's bands, which is crude at 10²¹ per cm³. Phonon drag and polarons are left out, and whether the crystal can be so doped or so heated isn't calculated.", "The remaining notes are on the crystal's structure and ground state.", "The gap in r²SCAN+rVV10 is typically 20 to 30% too narrow, by our tests."], "caution": "Some of these results are doubtful; see the notes after them.", "values": {"net_doping_per_cm3": [1e+18, 1e+19, 1e+20, 1e+21], "seebeck_coefficient_microvolt_per_K": {"300 K": [-277, -110, -30, null], "600 K": [-369, -183, -66, null], "900 K": [-431, -241, -112, null]}, "seebeck_coefficient_with_scattering_by_density_of_states_microvolt_per_K": {"300 K": [-230, -72, -9, null], "600 K": [-314, -132, -15, null], "900 K": [-366, -176, -28, null]}, "seebeck_coefficient_by_axis_microvolt_per_K": {"a": {"300 K": [-279, -111, -31, null], "600 K": [-371, -186, -69, null], "900 K": [-435, -246, -120, null]}, "c": {"300 K": [-275, -107, -27, null], "600 K": [-365, -179, -59, null], "900 K": [-423, -233, -99, null]}}, "conductivity_over_relaxation_time_1e18_per_ohm_m_s": {"300 K": [0.15, 1.4, 10, null], "600 K": [0.14, 1.3, 10, null], "900 K": [0.12, 1.2, 9.4, null]}, "conductivity_over_relaxation_time_by_axis_1e18_per_ohm_m_s": {"a": {"300 K": [0.13, 1.3, 10, null], "600 K": [0.13, 1.2, 9.8, null], "900 K": [0.12, 1.1, 9.3, null]}, "c": {"300 K": [0.17, 1.6, 11, null], "600 K": [0.16, 1.5, 11, null], "900 K": [0.14, 1.3, 9.7, null]}}, "undoped_seebeck_coefficient_microvolt_per_K": {"600 K": -418, "900 K": -289}, "undoped_seebeck_coefficient_with_scattering_by_density_of_states_microvolt_per_K": {"600 K": -994, "900 K": -672}, "undoped_seebeck_coefficient_by_axis_microvolt_per_K": {"a": {"600 K": -892, "900 K": -604}, "c": {"600 K": 31, "900 K": 29}}, "undoped_conductivity_over_relaxation_time_1e18_per_ohm_m_s": {"600 K": 2.3e-05, "900 K": 0.0022}, "undoped_conductivity_over_relaxation_time_by_axis_1e18_per_ohm_m_s": {"a": {"600 K": 1.6e-05, "900 K": 0.0016}, "c": {"600 K": 3.5e-05, "900 K": 0.0033}}, "undoped_carriers_of_each_sign_per_cm3": {"600 K": 120000000000000.0, "900 K": 1.3e+16}, "fermi_level_above_the_conduction_band_bottom_eV": {"300 K": [-0.01, 0.08, 0.35, null], "600 K": [-0.09, 0.05, 0.34, null], "900 K": [-0.19, 0.0, 0.3, null]}, "conductivity_mass_in_electron_masses": {"300 K": [0.19, 0.2, 0.27, null], "600 K": [0.21, 0.22, 0.28, null], "900 K": [0.23, 0.24, 0.3, null]}, "seebeck_mass_in_electron_masses": {"300 K": [0.18, 0.19, 0.21, null], "600 K": [0.19, 0.19, 0.24, null], "900 K": [0.2, 0.21, 0.3, null]}, "highest_power_factor_over_relaxation_time_1e10_W_per_m_K2_s": {"300 K": 1.7, "600 K": 9.9, "900 K": 26}, "doping_at_that_power_factor_per_cm3": {"300 K": 7e+18, "600 K": 2e+20, "900 K": 3e+20}, "seebeck_coefficient_at_that_power_factor_microvolt_per_K": {"300 K": -131, "600 K": -71, "900 K": -109}, "with_a_coefficient_of_at_least_100_microvolt_per_K": {"highest_power_factor_over_relaxation_time_1e10_W_per_m_K2_s": {"600 K": 4.7}, "doping_at_that_power_factor_per_cm3": {"600 K": 2e+19}, "seebeck_coefficient_at_that_power_factor_microvolt_per_K": {"600 K": -134}}, "gap_of_these_bands_eV": 1.24}, "structure": {"cell": {"a": 3.869, "c": 24.354}, "sites": [["In", "3a", 0, 0, 0], ["In", "3a", 0, 0, 0.1146], ["S", "3a", 0, 0, 0.2853], ["S", "3a", 0, 0, 0.4959]], "relaxed_in": "r²SCAN+rVV10", "starting_structure": "a calculated one from the Open Quantum Materials Database"}, "ground_state": {"method": "r²SCAN+rVV10", "program": "dft", "energy_above_hull_meV_per_atom": 14, "magnetic_order": "none"}, "notes_on_the_results": {"notes": ["The bands have a gap of 1.24 eV, against a gap of 1.24 eV without spin–orbit coupling.", "Within 0.3 eV of their bottom, the conduction bands have minima at the zone-boundary point k = (0, 0, 1.5) (one valley). Here k is in the reciprocal axes of the conventional cell. Valleys with a barrier of under 15 meV between them count as one. Where two bands cross, the interpolation can make the crossing look like a valley.", "The sums count the calculated bands' states within 1.2 eV of the band edges, with BoltzTraP2's limit on the Fermi function's argument (fd._FD_XMAX) set to 60. For the second set, our script finds the mean squared velocity at each energy in bins of 0.005 meV, on up to eight randomly shifted k-meshes.", "BoltzTraP2 interpolated the bands from 658 k-points that symmetry leaves distinct, and misses further points near the edges by about 1 meV. The crystal's lattice planes lie up to 8.1 Å apart, so each k-point near a band edge was put on a line of 12 across the zone, at right angles to those planes. As a check, the sums were repeated with lines of half as many, and with a Fourier series that is smoother from one line to the next, each time with other random shifts. That changes the given tables of Seebeck coefficients and conductivities by 1% or less, with a coefficient's size taken as at least 86 μV/K and at most 500.", "The undoped values hang on the gap, and the coefficient above all on the assumption that electrons and holes have the same relaxation time. At 600 and 900 K they hold only for a perfect crystal, since a real one's defects can outnumber so few carriers. At 300 K so few carriers cross the gap that they aren't given.", "A null Seebeck coefficient at one doping is where the Fermi level would lie over 0.5 eV beyond the gap, which wasn't calculated.", "The highest power factor is sought among the dopings of 10¹⁷ to 10²¹ per cm³ that give the coefficient the carriers' own sign, and leave the Fermi level within 0.5 eV of the gap. At 600 and 900 K it is still rising at one of those limits. At 600 K its coefficient is under 100 μV/K in size, so the carriers' own conduction of heat would leave a poor thermoelectric.", "The remaining notes are on the crystal's structure and ground state.", "The crystal lies 14 meV per atom above another structure of this formula, a measured one (COD 1540925) in space group Pnnm."]}, "run_times": {"this_property": ["r²SCAN single point, 2 runs (4 atoms): 6 s (100 k-points) and 9 s (432 k-points) on 4 vCPUs (AMD EPYC).", "r²SCAN single point with band energies, 2 runs (4 atoms, 100 k-points): 6 s (bands at 3 k-points) and 9 s (bands at 82 k-points) on 4 vCPUs (AMD EPYC).", "r²SCAN+SOC single point with band energies, 3 runs (4 atoms, 100 k-points): from 10 s (bands at 18 k-points) to 26 s (bands at 62 k-points) on 4 vCPUs (Intel Xeon), summing to 56 s.", "r²SCAN+SOC single point with band energies (4 atoms, 100 k-points, bands at 96 k-points): 11 s on 16 vCPUs (Intel Xeon).", "r²SCAN+SOC single point with band energies, 2 runs (4 atoms, 100 k-points): 88 s (bands at 235 k-points) and 92 s (bands at 236 k-points) on 4 vCPUs (Intel Xeon).", "BoltzTraP2, band interpolation and Boltzmann transport, 3 runs (4 atoms, 6 bands): from 22 s to 55 s (both of those: 658 irreducible k-points) on 4 vCPUs (AMD EPYC), summing to 2.0 min.", "BoltzTraP2, band interpolation and search for valleys (4 atoms, 6 bands, 193 irreducible k-points): 13 s on 4 vCPUs (AMD EPYC).", "Together these used 30 vCPU-minutes."]}}